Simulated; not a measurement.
{"formula": "CaNiGa3Ge", "space_group": "I4mm", "property": "electric field gradients and quadrupole couplings", "method": {"name": "r²SCAN", "program": "our DFT code", "known_error": "In our tests on 74 crystals, 83 quadrupole couplings of various elements lay typically 10% from the measured ones, and within 25% four times in five, though small ones can be far off."}, "notes": ["The gradients are for atoms at rest. Vzz is the tensor's principal value of largest size. A coupling is the size of eQVzz/h, for the isotope's tabulated quadrupole moment Q (Stone, IAEA, INDC(NDS)-0833, 2021). A site's number counts its element's sites in the structure's order."], "caution": "Some of these results are doubtful; see the notes after them.", "structure": {"cell": {"a": 4.185, "c": 24.001}, "sites": [["Ca", "2a", 0, 0, 0], ["Ca", "2a", 0, 0, 0.3006], ["Ni", "2a", 0, 0, 0.1414], ["Ni", "2a", 0, 0, 0.8629], ["Ga", "4b", 0, 0.5, 0.0887], ["Ga", "4b", 0, 0.5, 0.1973], ["Ga", "4b", 0, 0.5, 0.4066], ["Ge", "2a", 0, 0, 0.4973], ["Ge", "2a", 0, 0, 0.7674]], "relaxed_in": "r²SCAN", "starting_structure": "a calculated one, made by putting other elements into a structure from the Materials Project or the Crystallography Open Database and relaxing it with the learned potential PET-OMat"}, "values": {"sites": {"Ca1": {"Vzz_1e21_V_per_m2": 0.32, "asymmetry": 0.0, "isotope": "43Ca", "quadrupole_coupling_size_MHz": 0.317, "highest_NQR_line_MHz": 0.068}, "Ca2": {"Vzz_1e21_V_per_m2": 1.37, "asymmetry": 0.0, "isotope": "43Ca", "quadrupole_coupling_size_MHz": 1.35, "highest_NQR_line_MHz": 0.29}, "Ni1": {"Vzz_1e21_V_per_m2": -0.75, "asymmetry": 0.0, "isotope": "61Ni", "quadrupole_coupling_size_MHz": 2.95, "highest_NQR_line_MHz": 1.47}, "Ni2": {"Vzz_1e21_V_per_m2": -1.26, "asymmetry": 0.0, "isotope": "61Ni", "quadrupole_coupling_size_MHz": 4.92, "highest_NQR_line_MHz": 2.46}, "Ga1": {"Vzz_1e21_V_per_m2": 11.0, "asymmetry": 0.71, "Vzz_axis": "at right angles to c", "isotope": "69Ga", "quadrupole_coupling_size_MHz": 45.6, "highest_NQR_line_MHz": 24.6}, "Ga2": {"Vzz_1e21_V_per_m2": 8.41, "asymmetry": 0.12, "Vzz_axis": "at right angles to c", "isotope": "69Ga", "quadrupole_coupling_size_MHz": 34.8, "highest_NQR_line_MHz": 17.4}, "Ga3": {"Vzz_1e21_V_per_m2": -10.4, "asymmetry": 0.68, "Vzz_axis": "at right angles to c", "isotope": "69Ga", "quadrupole_coupling_size_MHz": 43.2, "highest_NQR_line_MHz": 23.2}, "Ge1": {"Vzz_1e21_V_per_m2": 10.1, "asymmetry": 0.0, "isotope": "73Ge", "quadrupole_coupling_size_MHz": 47.7, "highest_NQR_line_MHz": 7.95}, "Ge2": {"Vzz_1e21_V_per_m2": -4.55, "asymmetry": 0.0, "isotope": "73Ge", "quadrupole_coupling_size_MHz": 21.5, "highest_NQR_line_MHz": 3.59}}}, "ground_state": {"method": "r²SCAN", "program": "our DFT code", "energy_above_hull_meV_per_atom": 75, "magnetic_order": "none"}, "notes_on_the_results": {"notes": ["By Löwdin's projections, Ga1's p orbital along the axis of Vzz holds 0.53 electrons, and the two across it 0.77 each on average; Ga2's p orbital along the axis of Vzz holds 0.55 electrons, and the two across it 0.77 each on average; Ga3's p orbital along the axis of Vzz holds 0.81 electrons, and the two across it 0.67 each on average. These counts move charge from anions to cations, so they compare only between sites with like neighbours, and to about 0.03 electron. In our tests such counts followed large changes of a gradient, but not always those of about 10%.", "The gradient at Ni1 and Ni2 is less sure than the known error says. In our repeats of gradients over 0.3 × 10²¹ V/m² that passed our other checks, our DFT code's and VASP's sizes differed by over a quarter at 17 of 48 sites of Ni and 12 of 44 of Ir, against 4% of all others.", "At Ca1, Ca2, Ni1, Ni2, Ge1 and Ge2, a coarser mesh of k-points may change the gradient by up to a quarter, or by 0.04 × 10²¹ V/m² where it is small."]}, "run_times": {"this_property": ["Our DFT code, r²SCAN single point with electric field gradients (12 atoms, 1,125 k-points): 45 s on 16 vCPUs (Intel Xeon).", "Our DFT code, r²SCAN single point with electric field gradients (12 atoms, 400 k-points): 60 s on 4 vCPUs (Intel Xeon).", "Our DFT code, r²SCAN single point (12 atoms, 400 k-points): 69 s on 4 vCPUs (Intel Xeon).", "Together these used 21 vCPU-minutes."]}}